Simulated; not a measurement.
{"formula": "Ba2YTaO6", "space_group": "I4/m", "property": "point defect", "of": {"defect": "La on Ba's site"}, "method": {"name": "r²SCAN supercell at one k-point, searched from several starting structures in PBEsol, relaxed in VASP, given its energies by single points in our DFT code, corrected for its size, and set against HSE06's band edges", "program": "VASP 6.6.1 for the supercells' structures, with our DFT code for their energies, our DFT code for the band edges and the permittivity, and pydefect 0.10.1 for the correction", "known_error": "Twenty donors' levels were 0.15 eV from measured ones on average, but the seven deeper than 0.1 eV were 0.4 off and the worst 1.4; formation energies were 0.5 eV off for Schottky and Frenkel pairs, nearly all in halides, and a like calculation of neutral oxygen vacancies was 0.8 eV off. All those tests but the oxygen vacancies' had VASP's energies for the supercells, and not our DFT code's. The cells weren't relaxed again in our DFT code, which would usually change the energies only slightly."}, "notes": ["Charges from +1 to −1 were calculated, in a supercell of 60 atoms whose images lie 10.3 Å apart. There, at one mean-value k-point, away from Γ, VASP relaxed ten defect structures with PBEsol, and then, with r²SCAN, the best at each charge that the defect held. A relaxation stops, often at its first step in the second functional, once it is predicted to gain under 4 meV more in the first or 8 meV in the second, and that gain is counted. One that runs out of steps may have up to 50 meV left. The size correction (after Kumagai and Oba) uses a static permittivity of 34 to 36 by axis.", "Only the nearest neighbours are listed, so longer bonds may be left out. In such a compound of Ta, HSE06's gap may be too wide as well as too narrow, and the levels' depths err with it. The edges' error also passes into the formation energies of charged states, and of those with a shallow or localised carrier.", "The remaining notes are on the crystal's structure and ground state.", "In a wide-gap oxide of Ti, V, Nb, Ta, Mo or W, the gap in r²SCAN is typically 0 to 15% below the measured edge of absorption, by our tests."], "caution": "Some of these results are doubtful; see the notes after them.", "structure": {"cell": {"a": 5.965, "c": 8.48}, "sites": [["Ba", "4d", 0, 0.5, 0.25], ["Y", "2a", 0, 0, 0], ["Ta", "2b", 0, 0, 0.5], ["O", "4e", 0, 0, 0.2645], ["O", "8h", 0.2394, 0.29, 0]], "relaxed_in": "r²SCAN", "starting_structure": "a calculated one from the Materials Project"}, "values": {"host_band_gap_eV": 5.06, "stable_charges": [1, 0], "further_charges_may_be_stable": true, "transition_levels": [{"charges": "+1/0", "above_valence_band_eV": null, "below_conduction_band_eV": null}], "formation_energy_with_fermi_level_at_valence_band_top_eV": {"+1": -3.42, "0": null}, "formation_energy_with_fermi_level_in_mid_gap_eV": -0.89, "growth_for_these_energies": {"favours_the_defect": "most", "chemical_potentials_from_elements_at_0_K_eV": {"La": -1.71, "Ba": -1.31}, "in_equilibrium_with": ["elemental Ta", "solid Y₂O₃ from the Materials Project", "solid La₂O₃ from the Materials Project", "solid La₃TaO₇ from the Materials Project"]}, "unpaired_electrons": {"+1": 0, "0": 1}}, "ground_state": {"method": "r²SCAN", "program": "our DFT code", "energy_above_hull_meV_per_atom": 0, "magnetic_order": "none"}, "notes_on_the_results": {"notes": ["Aligned by the mean electrostatic potential, HSE06's valence-band top lies 0.73 eV below r²SCAN's, and its conduction-band bottom 0.28 eV above r²SCAN's, whose gap is 4.05 eV with the supercell's settings. These values leave out spin–orbit coupling, which narrows the ground state's gap by 0.07 eV. Unless it is said below, a deep level stays put while those edges move, so its depth changes by that edge's shift.", "The formation energies and levels are from single points in our DFT code with r²SCAN, at the same k-point, on the structures that VASP relaxed: the perfect cell's and the defect's at a charge of +1, and also as the trapped electron distorts it. The elements' energies are our DFT code's too, as the chemical potentials are. The structures, the spins, the orbitals that decide which states count and the relaxation that follows a capture are VASP's. So are r²SCAN's own gap and band edges above.", "It isn't known whether the defect can turn negative.", "At a charge of +1, it has 12 O at 2.58 to 3.19 Å, where Ba had 12 O at 2.85 to 3.15 Å. At a charge of 0 the defect has the localised electron. 96% of its orbital is on one La. The La's 12 bonds to O, of 2.58 to 3.19 Å, change by between −0.11 and +0.29 Å.", "The following capture's numbers are only for information, and aren't settled, since the energy of one of its two charges isn't. At a charge of 0 the defect can capture a hole from the valence-band top, which frees 4.23 eV. The atoms then move, by 2.6 amu^½ Å in mass-weighted distance, and give 0.98 eV to phonons, so the emission peaks at 3.25 eV. Of that relaxation, 0.42 eV is the correction for the cell's size, mostly for the ions' polarisation beyond it. The motion and its forces are only those within the cell. By the forces that set off that motion, the phonons' mean energy is 45 meV, and so the Huang–Rhys factor is 22. That makes the band 0.49 eV wide at half its height in the cold, and 0.59 eV at 300 K. The two states' parabolas cross 2.7 eV up, which is the classical barrier to capture without light. Any error in HSE06's gap passes into these energies.", "Where La has a partly filled d or f shell, its levels are less sure, since r²SCAN misplaces such a shell. At a charge of −1 the extra electrons spread widely from each of the search's usual starting structures that settled in PBEsol, whose conduction band lies too low. So four distorted starting structures were relaxed again at a k-point where that band lies 0.10 eV higher. None gave a settled structure with those electrons localised in the gap. A DX centre isn't ruled out.", "At a charge of 0 the electron settles on La, whose empty 4f levels r²SCAN puts too low, so that charge's energy and levels aren't settled.", "These numbers aren't settled, and are only for information. With the Fermi level at the valence-band top, the formation energy came out at 0.81 eV at a charge of 0. A localised carrier's energy is from an orbital of the distorted cell without it, and moves with its band edge from r²SCAN to HSE06. Counted from the valence-band top, the runs put the level (+1/0) at 4.23 eV.", "O₂ is taken as no richer than at 1000 K and 1 bar, and all else is at 0 K. With the Fermi level less than 3.42 eV above the valence-band top its energy is below zero, so it would form until it had pushed the Fermi level back.", "Since r²SCAN puts La's 4f levels too low, the charge of 0 may not be stable at all."]}, "run_times": {"this_property": ["Our DFT code, HSE06 single point with band energies (10 atoms, 4×4×4 k-mesh, bands at 2 k-points): 33 s on 16 vCPUs (Intel Xeon).", "Our DFT code, r²SCAN single point with band energies (10 atoms, 5×5×5 k-mesh, bands at 4 k-points): 14 s on 4 vCPUs (Intel Xeon).", "Our DFT code, r²SCAN DFPT Γ-point phonons, permittivity and Born charges with their ground state (10 atoms, 4×4×4 k-mesh, further k-points of its own for the field's response): 20 s on 16 vCPUs (AMD EPYC).", "pydefect, finite-size charge corrections, 16 runs: 2 to 6 s each on 4 vCPUs (AMD EPYC), summing to 48 s.", "Our DFT code, r²SCAN single point, 3 runs (60 atoms, 1 k-point): from 21 s to 68 s (charged cell) on 4 vCPUs (Intel Xeon), summing to 2.1 min.", "Our DFT code, r²SCAN single point with band energies (10 atoms, 5×5×5 k-mesh, bands at 16 k-points): 16 s on 4 vCPUs (Intel Xeon).", "Its runs, timed or not, include those on the perfect crystal, and any on an element, but not those behind its hull of competing phases."]}}